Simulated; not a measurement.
{"step": "CHCHCHC* → CCHCHC* + H*", "face": "W(110)", "about": "Part of a network of reactions for the thermal atomic layer deposition of W on itself. The slab was cut from the crystal at rev-vdW-DF2's lattice (a = 3.172 Å), and is 6.7 Å thick, with its lowest 50% of atoms held. In rev-vdW-DF2's tests of this slab with Cl, CO and an adatom, a finer k-mesh than the energies' moved an energy of adsorption by up to 0.04 eV (2.1%), a wider cell (where the site was the same) by 0.010 eV (0.5%), and more held layers by 0.02 eV (0.8%), where the percentages are of those energies' mean size.", "method": "Plane-wave PAW DFT in our DFT code. rev-vdW-DF2 made the structures and vibrations, from starts that learned potentials proposed, and r²SCAN+rVV10, optB88-vdW and RPBE are single points on those structures. optB88-vdW is close kin to rev-vdW-DF2, so their agreement shows little, and RPBE has no dispersion, so it binds large fragments too weakly. A star marks what is adsorbed. Each fragment is alone in its cell on a clean face, where a film that grows is crowded and rough. Energies are electronic, with no zero-point energy unless they say so. The slab is W64, with its lowest 32 atoms held, in a cell of 1.14 nm² by 22.5 Å, with a dipole correction. Its k-mesh is 3×3 for structures and 3×3 for energies, which are extrapolated from a Gaussian smearing of 0.2 eV. Each energy had a search for lower electronic states. rev-vdW-DF2's also tested for a magnet, and the other methods have spin only where it found one. Wavenumbers are with the slab held still, so by the reduced mass the stretch of a bond to one of its atoms is too low, by up to about half where that atom is much the lighter. Reactants and products are each at their lowest found, and apart, from runs that aren't among those timed here. Atoms count as bonded within 1.22 times the sum of their covalent radii plus 0.1 Å, and hollows of different stacking aren't told apart.", "search": "The learned potential PET-MAD began 18 scans and 40 guesses with the bonds half made, and refined the lowest, which it also tried at 24 other places. Another learned potential climbed from 32 copies of the lowest tops. DFT tried 3 of the lowest paths, and a lower one may exist. Moves between sites and conformers are taken to be faster than the step. One calculator jumped between all these structures, which is the likely cause of any warning on its trajectory's energy.", "known_errors": ["Against 15 barriers of small molecules on Ru, Rh, Ir and NiAl, derived from measurements (three are those of functionals that match molecular beams, one of them RPBE), the mean absolute error was 0.41 eV (46% of the mean size) in rev-vdW-DF2, 0.50 (55%) in r²SCAN+rVV10, 0.35 (39%) in optB88-vdW and 0.16 (18%) in RPBE. On average rev-vdW-DF2 put the 7 from the gas 0.56 eV (77%) too low, the 5 splittings on the surface 0.29 eV (31%) too low and the 3 recombinations 0.28 eV (22%) too high. In rev-vdW-DF2, 29 differences between them of over 0.2 eV (0.87 on average) were 58% off, and 86% had the right sign. So rev-vdW-DF2 missed our pass mark (0.2 eV and 25%, with differences under 50% off and 85% right in sign). RPBE met it. Trends between faces are barely tested. No measured case had a halogen, a precursor or a large ligand, or was on Mo or a silicide.", "A random 162 steps were searched again on PET-MAD alone, about three times as hard and from another seed. In rev-vdW-DF2 its top was over 0.1 eV lower (about 14% of a typical barrier) in 24, and that much higher in 11. Only 10 of the lower ones were converged saddles that lead to the products, and those were at most 0.5 eV lower.", "As a test of the program alone, VASP made r²SCAN+rVV10 single points on the same structures for 1099 steps of smaller fragments without spin. Its barriers differed from our DFT code's by a mean 0.004 eV (0.6% of their mean size), and by at most 0.03."], "outcome": "The top is a saddle that was converged on DFT's forces, with a negative curvature along its mode. DFT relaxations from its two sides gave the structures before and after it. Those could stop at 0.05 eV/Å, so either may be a shelf and no true minimum.", "top_above_the_reactants_eV": {"rev-vdW-DF2": 0.63, "r²SCAN+rVV10": 0.68, "optB88-vdW": 0.65, "RPBE": 0.67, "range": "0.05 eV, 8% of their mean size (0.05 eV without RPBE)"}, "reaction_energy_eV": {"rev-vdW-DF2": -0.36, "r²SCAN+rVV10": -0.47, "optB88-vdW": -0.36, "RPBE": -0.38, "range": "0.11 eV, 28% of their mean size (0.11 eV without RPBE)", "signs": "agree"}, "rates": {"about": "By transition-state theory, at kT/h over the highest in free energy of the top and the two sides, with no tunnelling, diffusion or count of equivalent paths. Where two fragments meet, a constant is per site, and is to be multiplied by both coverages. The adsorbate's atoms vibrate harmonically on a rigid slab, with imaginary modes and those under 50 cm⁻¹ raised to that, which understates the entropy of what is loosely bound.", "°C": [200, 300, 400], "forward": {"rev-vdW-DF2_zero_point_change_to_the_top_eV": -0.12, "rev-vdW-DF2_prefactor_over_the_top_at_300_°C_per_s": "9.2e+12", "log10_rate_constant_per_s": {"rev-vdW-DF2": [7.5, 8.5, 9.2], "r²SCAN+rVV10": [6.9, 8.0, 8.8], "optB88-vdW": [7.2, 8.3, 9.0], "RPBE": [7.0, 8.1, 8.9], "range": [0.6, 0.5, 0.4], "range_without_RPBE": [0.6, 0.5, 0.4]}}, "backward": {"rev-vdW-DF2_zero_point_change_to_the_top_eV": -0.04, "rev-vdW-DF2_prefactor_over_the_top_at_300_°C_per_s": "1.1e+13", "log10_rate_constant_per_s": {"rev-vdW-DF2": [2.8, 4.7, 6.0], "r²SCAN+rVV10": [1.1, 3.2, 4.7], "optB88-vdW": [2.6, 4.5, 5.8], "RPBE": [2.2, 4.1, 5.5], "range": [1.7, 1.5, 1.3], "range_without_RPBE": [1.7, 1.5, 1.3]}}}, "in_rev-vdW-DF2": {"apart": {"CHCHCHC*": "C to 3 W (×2); C to 1 W; C to 2 W", "CCHCHC*": "C to 3 W (×2); C to 1 W (×2)", "H*": "H to 3 W"}, "along_the_path": {"before": {"eV_against_the_top_on_the_structures_mesh": -0.54, "parting_C6–H7_Å": 1.15, "bonded": "C to 3 W (×2); C to 1 W (×2); H to 1 W"}, "top": {"eV_against_the_top_on_the_structures_mesh": 0.0, "parting_C6–H7_Å": 1.53, "bonded": "C to 3 W (×2); C to 1 W (×2); H to 1 W"}, "after": {"eV_against_the_top_on_the_structures_mesh": -0.87, "parting_C6–H7_Å": 2.77, "bonded": "C to 3 W (×2); C to 1 W (×2); H to 3 W"}}, "at_the_top": {"bonds_to_the_slab_Å": {"C1–W(s)": [2.07, 2.18, 2.19], "C2–W(s)": [2.51], "C4–W(s)": [2.32], "C6–W(s)": [2.12, 2.16, 2.28], "H7–W(s)": [1.85]}, "own_bonds_Å": {"C1–C2": 1.44, "C2–H3": 1.1, "C2–C4": 1.46, "C4–H5": 1.1, "C4–C6": 1.43}, "bader_charge_e": -1.99, "bader_charges_e": {"C1": -0.9, "C2": -0.13, "H3": 0.06, "C4": -0.15, "H5": 0.06, "C6": -0.77, "H7": -0.16}, "work_function_eV": {"clean": 5.02, "with_it": 4.72}, "d_band_centre_of_the_bonded_atoms_when_clean_eV": 0.0, "largest_move_of_a_slab_atom_Å": 0.13, "wavenumbers_cm-1": "1114i 189 243 298 345 423 423 457 517 542 731 746 815 996 1131 1175 1286 1337 1612 2995 3034", "structure_Å": "C1 0.00 0.00 1.36; C2 1.15 -0.32 2.16; H3 1.59 0.39 2.88; C4 1.57 -1.71 2.26; H5 2.28 -2.01 3.04; C6 0.85 -2.60 1.42; H7 1.61 -3.93 1.54; W(s) -0.49 -1.66 0.02; W(s) -1.34 0.97 0.12; W(s) 1.42 0.96 0.02; W(s) 2.41 -1.60 0.10; W(s) 0.52 -4.20 0.08"}}, "run_times": ["a search for a fragment's poses with the learned potential PET-MAD (71 atoms): 754 s on 16 vCPUs (Intel Xeon).", "a search for a step's saddles with the learned potential PET-MAD (71 atoms): 335 s on 16 vCPUs (AMD EPYC).", "rev-vdW-DF2 search for a saddle and its ends in our DFT code, with the learned potential PET-MAD choosing the steps, 2 runs (71 atoms): 753 to 1,245 s each on 16 vCPUs (AMD EPYC, Intel Xeon).", "rev-vdW-DF2 relaxation of a slab in our DFT code (64 atoms): 78 s on 16 vCPUs (Intel Xeon).", "rev-vdW-DF2 single point on a slab in our DFT code, with a search for lower electronic states, 3 runs (64 to 71 atoms): 35 to 337 s each on 16 vCPUs (AMD EPYC).", "r²SCAN+rVV10 single point on a slab in our DFT code, with a search for lower electronic states, 2 runs (64 to 71 atoms): 183 to 196 s each on 16 vCPUs (Intel Xeon).", "optB88-vdW single point on a slab in our DFT code, with a search for lower electronic states, 2 runs (64 to 71 atoms): 75 to 130 s each on 16 vCPUs (AMD EPYC, Intel Xeon).", "RPBE single point on a slab in our DFT code, with a search for lower electronic states, 2 runs (64 to 71 atoms): 36 to 76 s each on 16 vCPUs (AMD EPYC, Intel Xeon).", "searches for saddles and their ends with a learned potential, and not DFT (71 atoms): 18 s on one shared H100.", "rev-vdW-DF2 force constants of an adsorbate by finite differences in our DFT code, 2 runs (71 atoms): 543 to 572 s each on 16 vCPUs (AMD EPYC)."]}